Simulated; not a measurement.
{"formula": "HgSbI", "space_group": "C2/m", "property": "relaxed structure and formation energy", "method": {"name": "r²SCAN+rVV10", "program": "dft", "known_error": "On crystals of molecules or chains in our tests, it missed measured formation enthalpies by 0.07 eV per atom and volumes by 3% on average. Its competing phases and elements may have used any of our builds. Put on one zero, their energies agreed within 0.13 meV per atom in nine of ten, but about one magnetic run in fifty ended in another state."}, "notes": ["A learned potential took the relaxation's first steps, and DFT finished it. No distortion of lower symmetry was looked for, except any that an order of spins or orbitals brings, so the crystal may be unstable against one.", "The values with spin–orbit coupling rest on a further run, with no atom moved. All the others leave it out.", "The hull is built from a list of measured and predicted phases of these elements, in the same method. Most of those were relaxed by a learned potential and then loosely by DFT, which in a few left the potential's cell as it was.", "Our list of phases has no other structure of this formula, so none was compared."], "caution": "Some of these results are doubtful; see the notes after them.", "structure": {"cell": {"a": 13.755, "b": 4.169, "c": 8.076, "beta": 114.31}, "sites": [["Hg", "4i", 0.1435, 0, 0.111], ["Sb", "4i", 0.1713, 0, 0.4616], ["I", "4i", 0.4027, 0, 0.1689]], "relaxed_in": "r²SCAN+rVV10", "before_relaxation": {"source": "a calculated one from the Alexandria database", "space_group": "C2/m", "cell": {"a": 14.903, "b": 4.239, "c": 8.292, "beta": 115.66}, "sites": [["Hg", "4i", 0.1507, 0, 0.1099], ["Sb", "4i", 0.1759, 0, 0.4573], ["I", "4i", 0.3989, 0, 0.1673]]}}, "values": {"formation_energy_eV_per_atom": -0.189, "energy_above_hull_meV_per_atom": 29, "cohesive_energy_eV_per_atom": 1.85, "band_gap_eV": 0.97, "gap_is_direct": false, "least_direct_gap_eV": 1.43, "density_g_per_cm3": 7.07, "volume_Å3_per_atom": 35.17, "magnetic_order": "none", "formation_energy_with_spin_orbit_eV_per_atom": -0.184, "band_gap_with_spin_orbit_eV": 0.91, "least_direct_gap_with_spin_orbit_eV": 1.33, "dimensions_of_bonding": 1, "is_polar": false, "nearest_neighbours_Å": {"Hg–Sb": 2.7, "Hg–I": 2.95}, "neighbours": {"Hg": "1 Sb at 2.70 Å and 3 I (2 at 2.95 and 1 at 3.40 Å) [HgSbI₃, with angles of 89, 90, 100 and 134°]", "Sb": "1 Hg at 2.70 Å and 2 Sb at 2.88 Å", "I": "3 Hg (2 at 2.95 and 1 at 3.40 Å, the nearest two 90° apart)"}, "shortest_distances_of_other_pairs_Å": {"Hg–Hg": 3.6}, "lowest_mixture_of_other_formulas": [{"formula": "Hg6Sb5I7", "space_group": "Pa-3", "share_of_atoms": 0.75, "formation_energy_eV_per_atom": -0.25, "structure_is_by_analogy": true}, {"formula": "Hg2Sb3I", "space_group": "C2/c", "share_of_atoms": 0.25, "formation_energy_eV_per_atom": -0.12, "structure_is_by_analogy": true}], "energy_above_that_mixture_meV_per_atom": 29}, "notes_on_the_results": {"notes": ["Through its 3 I, Hg shares edges with 2 Hg, and corners with 2 Hg (Hg–I–Hg 90°). That count leaves out Sb.", "The strongest bonds, judged by their lengths, form chains, and the shortest contact between those is Hg–I at 3.40 Å.", "The formation energy is relative to solid Hg, rhombohedral Sb and solid I₂.", "No moments survive from a start with parallel spins.", "The band gap is indirect, from Γ to the zone-boundary point k = (0.5, 0.5, −0.5). The least direct gap lies at a point near k = (0.63, 0, 0.02). Here k is in the reciprocal axes of the conventional cell.", "At its size, the gap in r²SCAN+rVV10 is typically 20 to 40% too narrow, by our tests, and can be under half the real one."]}, "run_times": {"relaxation_and_ground_state": ["The learned potential PET-MAD, first guess at the structure, which DFT may not use (6 atoms): 11 s on 4 vCPUs (AMD EPYC).", "r²SCAN+rVV10 single point, 3 runs (6 atoms): from 8 s (36 k-points) to 25 s (240 k-points) on 4 vCPUs (Intel Xeon), summing to 52 s.", "r²SCAN+rVV10 relaxation (6 atoms, 48 k-points, 10 steps): 28 s on 4 vCPUs (Intel Xeon).", "r²SCAN+rVV10 relaxation, 2 runs (6 atoms): 17 s (108 k-points, 8 steps) and 18 s (200 k-points, 4 steps) on 16 vCPUs (Intel Xeon).", "r²SCAN+rVV10 single point with band energies, 6 runs (6 atoms, 48 k-points): from 14 s (bands at 46 k-points) to 20 s (bands at 88 k-points) on 4 vCPUs (Intel Xeon), summing to 98 s.", "r²SCAN+rVV10+SOC single point with band energies (6 atoms, 36 k-points, bands at 11 k-points): 8 s on 16 vCPUs (Intel Xeon).", "Together these used 24 vCPU-minutes."]}}